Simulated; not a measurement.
{"formula": "AuVTe4", "space_group": "P2_1/c", "property": "Mössbauer parameters", "of": {"nucleus": "197Au"}, "method": {"name": "r²SCAN+rVV10", "program": "dft", "known_error": "Those of linear gold(I) were 11 to 38% too small, and those of square-planar gold(III) up to 1.9 mm/s off, most of all where the measured one is near zero. These runs use the DFT code's usual PAW data, as the ground state did."}, "notes": ["The hyperfine field rests on the calculated magnetic order, leaves out its orbital and dipolar parts, which can be as large, and isn't given as a value. It has hardly been tested at this nucleus, and may be several times off.", "Spin–orbit coupling is left out, which can move the gradients at and beside Au and Te. In our tests it moved some heavy elements' by next to nothing, and Bi's in Bi₂Se₃ by over half.", "The gradients are those of the magnetic state, whose order, uneven filling of the orbitals or slight distortion can give a site a gradient or an asymmetry that the structure's symmetry forbids.", "Where the asymmetry is near 1, the signs and Vzz's axis say little.", "The remaining notes are on the crystal's structure and ground state.", "r²SCAN+rVV10 can give a metal moments that are too large, or that the real one lacks, and can choose the wrong order."], "caution": "The crystal's structure or ground state is in some doubt; see the notes after the results.", "values": {"sites": {"Au": {"isomer_shift_mm_per_s": null, "quadrupole_splitting_mm_per_s": 0.21, "Vzz_1e21_V_per_m2": 1.73, "asymmetry": 0.98, "contact_hyperfine_field_T": null}}}, "structure": {"cell": {"a": 6.746, "b": 6.816, "c": 6.79, "beta": 90.56}, "sites": [["Au", "2a", 0, 0, 0], ["V", "2d", 0.5, 0, 0.5], ["Te", "4e", 0.1306, 0.1113, 0.6135], ["Te", "4e", 0.3924, 0.6291, 0.6252]], "relaxed_in": "r²SCAN+rVV10", "starting_structure": "a calculated one from the Alexandria database"}, "ground_state": {"method": "r²SCAN+rVV10", "program": "dft", "energy_above_hull_meV_per_atom": 52, "magnetic_order": "ferromagnetic"}, "notes_on_the_results": {"notes": ["The parameters are for atoms at rest. Velocities are for the γ ray of 77.3 keV. The splitting has the sign of eQVzz, for the ground level's tabulated quadrupole moment Q of +547 mb (Stone, IAEA, INDC(NDS)-0833, 2021).", "At Au the isomer shift comes out as −0.69 mm/s.", "At Au, a coarser mesh of k-points changes the quadrupole splitting by 0.02 mm/s.", "At Au the asymmetry is so near 1 that the quadrupole splitting and Vzz have no sign.", "At Au the calculation gives a contact hyperfine field of +47.9 T, counted as positive along the crystal's net spin moment.", "By Löwdin's projections in the DFT code, Au's d orbitals hold 9.70 electrons, and dxy + dx²−y² − (dxz + dyz)/2 − dz² is +0.01, with z along the axis of Vzz. These counts move charge from anions to cations, so they compare only between sites with like neighbours, and to about 0.03 electron. A positive imbalance makes Vzz more positive, but uneven p orbitals, which aren't counted, often outweigh it.", "The isomer shift is against a source in Pt, from the density at the nucleus by a straight line that is fitted to the measured shifts of 12 sites. It misses those by nearly a fifth of their range, so the shift isn't given as a value.", "The remaining notes are on the crystal's structure and ground state.", "Another structure of this formula, one built by analogy with a form of AuCrTe₄, in space group P2/m, lies 17 meV per atom below the crystal."]}, "run_times": {"this_property": ["r²SCAN+rVV10 single point with electric field gradients (12 atoms, 588 k-points, spin-polarised): 82 s on 16 vCPUs (Intel Xeon).", "r²SCAN+rVV10 single point with electric field gradients on a coarser k-mesh as a check (12 atoms, 288 k-points, spin-polarised): 86 s on 16 vCPUs (Intel Xeon).", "r²SCAN+rVV10 single point (12 atoms, 288 k-points, spin-polarised): 2.9 min on 16 vCPUs (Intel Xeon).", "Together these used 90 vCPU-minutes."]}}